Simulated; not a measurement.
{"formula": "Ti2S", "space_group": "Pnnm", "property": "core-level shift in X-ray photoemission", "of": {"line": "Ti 2p", "reference": "titanium, in space group 194"}, "method": {"name": "r²SCAN without spin–orbit coupling, with a core electron lifted to the Fermi level on one atom in a supercell of 108 atoms, and the valence electrons relaxed (ΔSCF). Our own script subtracts the reference crystal's result", "program": "VASP 6.6.1", "known_error": "In our tests on 43 lines of metals it missed the measured shifts by 0.3 eV on average, and Pd's and Pt's in intermetallics were about 0.6 too high."}, "notes": ["The sites of Ti are numbered as the structure lists them, and a value without a site is the mean over its atoms.", "A positive shift is a higher binding energy than the reference's. The initial-state part is from the level's depth in the ground state, and the screening part is positive where the hole is screened less well than in the reference. Satellites, vibrations and surfaces are left out.", "The level's depth is from the crystal's own cell, and the screening part from two runs of the supercell with the same settings, with the hole and without. There the hole's atom is a species of its own, and the others may have softer PAW files.", "The reference was calculated at its measured structure."], "caution": "The crystal's structure or ground state is in some doubt; see the notes after the results.", "values": {"binding_energy_from_the_fermi_level_eV": 453.7, "binding_energy_shift_eV": -0.1, "initial_state_part_eV": -0.11, "screening_part_eV": 0.01, "binding_energy_from_the_fermi_level_by_site_eV": {"Ti1": 453.59, "Ti2": 453.43, "Ti3": 453.7, "Ti4": 453.9, "Ti5": 453.79, "Ti6": 453.77}, "binding_energy_shift_by_site_eV": {"Ti1": -0.21, "Ti2": -0.37, "Ti3": -0.1, "Ti4": 0.1, "Ti5": -0.01, "Ti6": -0.03}, "initial_state_part_by_site_eV": {"Ti1": -0.26, "Ti2": -0.43, "Ti3": -0.14, "Ti4": 0.14, "Ti5": 0.02, "Ti6": -0.02}, "screening_part_by_site_eV": {"Ti1": 0.05, "Ti2": 0.06, "Ti3": 0.04, "Ti4": -0.04, "Ti5": -0.03, "Ti6": -0.01}, "counted_from": "the Fermi level", "reference_counted_from": "the Fermi level"}, "structure": {"cell": {"a": 11.334, "b": 13.992, "c": 3.315}, "sites": [["Ti", "4g", 0.0301, 0.1105, 0], ["Ti", "4g", 0.0893, 0.5793, 0], ["Ti", "4g", 0.3103, 0.7086, 0], ["Ti", "4g", 0.3473, 0.48, 0], ["Ti", "4g", 0.3813, 0.9224, 0], ["Ti", "4g", 0.4113, 0.2433, 0], ["S", "4g", 0.0663, 0.2939, 0], ["S", "4g", 0.1857, 0.8509, 0], ["S", "4g", 0.2541, 0.0889, 0]], "relaxed_in": "r²SCAN", "starting_structure": "a measured one from the Crystallography Open Database"}, "ground_state": {"method": "r²SCAN", "program": "our DFT code", "energy_above_hull_meV_per_atom": 0, "magnetic_order": "none"}, "notes_on_the_results": {"notes": ["The remaining notes are on the crystal's structure and ground state.", "Learned potentials relaxed some other structures of this formula and put them higher, and DFT didn't calculate them, so one may still be lower."]}, "run_times": {"this_property": ["VASP, r²SCAN ground state with its core levels, 2 runs: 37 s (2 atoms, 6,776 k-points) and 31 min (36 atoms, 192 k-points) on 16 vCPUs (AMD EPYC).", "VASP, r²SCAN ΔSCF core-level binding energy from a ground state and a core-hole run, 7 runs: from 8.3 min (36 atoms, 4×4×4 k-mesh) to 89 min (108 atoms, 16 k-points) on 16 vCPUs, summing to 7.4 h.", "Together these used 127 vCPU-hours.", "Its runs, timed or not, include those on its reference."]}}